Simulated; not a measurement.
{"formula": "Cr4OF11", "space_group": "C2", "property": "spontaneous polarisation and its reversal", "method": {"name": "r²SCAN+U (U = 1 eV on Cr), by the Berry phase along a path from a relaxed non-polar structure, at 0 K", "program": "The DFT code, with our own scripts for that structure, the path, the branch and the barrier", "known_error": "In our tests on 22 ferroelectric phases, the polarisation at 0 K was typically 28% from the one measured at finite temperature and usually too high, by half or more in all five with barriers under 5 meV per atom. At worst it was 6.6 times the measured one in SrBi₂Ta₂O₉ and 3.5 times in Sn₂P₂S₆, or 1.9 and 2.3 times other published values, which we took up only after seeing those misses. No measurement tests the barrier or the field."}, "notes": ["The polarisation by this route is the change from the reference, a non-polar structure halfway to the reversed crystal, on the one branch that the Berry phase follows over 7 points of a path from there to the crystal, which are interpolated and not relaxed. It is the charge that this route carries, and one that moves other atoms, or turns whole molecules, can give another size or the opposite sign.", "The shifts of the crystal's sites run from the reference to the crystal, and are measured from the mean of the F atoms.", "The reference is the top of the path. Another route could be easier.", "References were sought only in the crystal's primitive cell. An antipolar order that needs a larger cell wasn't tried, and could lie far lower, even below the crystal.", "The remaining notes are on the crystal's structure and ground state.", "In our tests on five chlorides and bromides, the gap in r²SCAN with a U was up to 1.5 eV too narrow. We have tested no fluoride, whose gap may be several eV too narrow.", "r²SCAN+U can choose the wrong magnetic order, or give one to a crystal that really has none."], "caution": "Some of these results are doubtful; see the notes after them.", "structure": {"cell": {"a": 9.2, "b": 4.928, "c": 8.45, "beta": 107.16}, "sites": [["Cr", "4c", 0.1173, 0, 0.8832], ["Cr", "4c", 0.1266, 0.4956, 0.3734], ["O", "2a", 0, 0.1302, 0], ["F", "2b", 0, 0.6261, 0.5], ["F", "4c", 0.0006, 0.1794, 0.3133], ["F", "4c", 0.0011, 0.6799, 0.1815], ["F", "4c", 0.2467, 0.8687, 0.7528], ["F", "4c", 0.2496, 0.3122, 0.5655], ["F", "4c", 0.2498, 0.8099, 0.0656]], "relaxed_in": "r²SCAN+U (U = 1 eV on Cr)", "starting_structure": "a calculated one from the Alexandria database"}, "values": {"spontaneous_polarisation_μC_per_cm2": null, "switching_barrier_upper_bound_meV_per_atom": 56.9, "polar_well_depth_upper_bound_meV_per_atom": null, "ideal_switching_field_upper_bound_MV_per_cm": null, "polarisation_by_this_route_μC_per_cm2": 0.4, "its_components_along_the_axes_μC_per_cm2": {"b": -0.4}, "quanta_between_branches_μC_per_cm2": {"b": 43.1}, "shifts_along_the_polarisation_Å": {"Cr1": -0.08, "Cr2": -0.06, "O": -0.72, "F1": -0.7, "F2": 0.27, "F3": 0.27, "F4": 0.57, "F5": -0.38, "F6": -0.37}, "reference_band_gap_eV": 0.56, "reference_energy_above_the_crystal_meV_per_atom": null, "reference_structure": {"space_group": "C2/m", "cell": {"a": 9.244, "b": 5.385, "c": 9.244, "beta": 108.78}, "sites": [["Cr", "4i", 0.1184, 0, 0.8816], ["Cr", "4i", 0.3736, 0, 0.6267], ["O", "2a", 0, 0, 0], ["F", "2d", 0, 0.5, 0.5], ["F", "4e", 0.25, 0.25, 0], ["F", "4f", 0.25, 0.25, 0.5], ["F", "4i", 0.2489, 0, 0.7542], ["F", "8j", 0.0017, 0.2493, 0.7499]]}}, "ground_state": {"method": "r²SCAN+U", "program": "dft", "energy_above_hull_meV_per_atom": 28, "magnetic_order": "ferromagnetic", "kind_of_order_is_decided_in_this_method": false}, "notes_on_the_results": {"notes": ["Those differ slightly, which adds to the error of any difference between the runs, and can by itself fail a check.", "The polarisation is given as this route's and not as the crystal's, since the route carries so little charge for its barrier that a field is unlikely to drive it.", "Relaxed with its symmetry held, the reference came out 56.9 meV per atom above the crystal. It is given with its own axes, origin and order of sites.", "No switching field is given, since the polarisation is under 1 μC/cm².", "The path has a gap at every point that was calculated.", "Another reference, in space group C2/m, lies 393 meV per atom above the crystal. Its unrelaxed path's barrier is 393 meV per atom. By that route the polarisation would be 65.1 μC/cm² along −b, since other atoms end in other places, and so more or less charge is carried across the crystal.", "With a U this crystal's electrons have several states, which weren't searched again in the reference. That could therefore lie lower, so its energy, the well's depth and the field aren't given as values. Where a reference slides back into the crystal, it is relaxed again from a symmetric filling of the orbitals, which can leave it tens of meV per atom too high.", "The remaining notes are on the crystal's structure and ground state.", "The magnetic order is undecided, since the runs disagree on how the lowest states rank."]}, "run_times": {"this_property": ["r²SCAN+U relaxation, 4 runs (16 atoms, spin-polarised): from 14 s (96 k-points, 2 steps) to 22 s (64 k-points, 2 steps) on 16 vCPUs, summing to 71 s.", "r²SCAN+U single point, 2 runs (16 atoms, spin-polarised): 41 s (200 k-points) and 47 s (196 k-points) on 16 vCPUs (Intel Xeon).", "r²SCAN+U single point with band energies, 4 runs (16 atoms, spin-polarised): from 30 s (196 k-points, bands at 11 k-points) to 60 s (196 k-points, bands at 162 k-points) on 16 vCPUs (Intel Xeon), summing to 3.0 min.", "r²SCAN+U single point with Berry-phase polarisation, 9 runs (16 atoms, 144 k-points, spin-polarised): 45 to 97 s each on 16 vCPUs, summing to 11 min.", "r²SCAN+U single point with Berry-phase polarisation, 9 runs (16 atoms, 144 k-points, spin-polarised): 14 to 31 s each on 16 vCPUs, summing to 3.2 min.", "Together these used 5.3 vCPU-hours."]}}